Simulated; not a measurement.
{"formula": "RbPaCl5", "space_group": "C2/c", "property": "effective masses", "method": {"name": "r²SCAN+rVV10 without spin–orbit coupling or phonons, as the bare bands' conductivity masses, averaged over each edge's carriers at 300 K", "program": "The DFT code and BoltzTraP2 26.3.1"}, "notes": ["A carrier's mass is the harmonic mean over directions.", "The distance to the next band is the least at one k-point, among the states within 0.1 eV of the edge.", "The moments are held in their order, which a real crystal may have lost at 300 K. Another order, even of nearly the same energy, can halve or double a heavy mass.", "Values are capped at 50 mₑ. A heavier mass is only rough, and the interpolation's noise can make it far too light.", "In reality an actinide's 5f bands are much changed by spin–orbit coupling and by correlation, which are left out, so the figures for any edge that is made of them are only a rough guide.", "Coordinates of k are in the reciprocal axes of the conventional cell.", "The remaining notes are on the crystal's structure and ground state.", "Few compounds of Pa have been made, so a missing competing phase is likelier than usual.", "A partly filled 5f shell has several states in r²SCAN, and a calculation can end in one that is up to 0.1 eV per atom above the lowest, with another gap and another ranking of the magnetic orders.", "r²SCAN puts the filled 5f levels of protactinium too high and the empty ones too low, so the real gap may be much wider than r²SCAN's, as it was by 1.5 to 2 eV in our tests of three dioxides.", "With spin–orbit coupling a gap in r²SCAN+rVV10 is usually too narrow, so it needn't be nearer the real one than the gap without.", "r²SCAN+rVV10 can choose the wrong magnetic order, or give one to a crystal that really has none."], "caution": "Some of these results are doubtful; see the notes after them.", "values": {"electron_mass_mₑ": 31, "electron_masses_by_direction_mₑ": {"along c": 11, "along b": "over 50", "normal to the bc plane": "over 50"}, "electron_density_of_states_mass_mₑ": 16, "effective_density_of_conduction_states_at_300_K_per_cm3": 1.6e+21, "conduction_bottom_at": "zone-boundary point k = (1, 0, −0.5)", "distance_to_the_next_conduction_band_of_its_spin_eV": 0.11, "hole_mass_mₑ": "over 50", "hole_masses_by_direction_mₑ": {"along a": "over 50", "along b": "over 50", "normal to the ab plane": "over 50"}, "hole_density_of_states_mass_mₑ": 28, "effective_density_of_valence_states_at_300_K_per_cm3": 3.8e+21, "valence_top_at": "zone-boundary point k = (0.5, 0.5, 0)", "distance_to_the_next_valence_band_of_its_spin_eV": 2.79}, "structure": {"cell": {"a": 11.662, "b": 7.451, "c": 11.1, "beta": 114.2}, "sites": [["Rb", "4e", 0, 0.5025, 0.25], ["Pa", "4a", 0, 0, 0], ["Cl", "4e", 0, 0.0364, 0.25], ["Cl", "8f", 0.1185, 0.3064, 1.0396], ["Cl", "8f", 0.2055, 0.1783, 0.6205]], "relaxed_in": "r²SCAN+rVV10", "starting_structure": "a calculated one from the Alexandria database"}, "ground_state": {"method": "r²SCAN+rVV10", "program": "dft", "energy_above_hull_meV_per_atom": 59, "magnetic_order": "antiferromagnetic", "kind_of_order_is_decided_in_this_method": false}, "notes_on_the_results": {"notes": ["Electrons, whose edge lies at the zone-boundary point k = (1, 0, −0.5): 11.4 mₑ along c, 240 along b and 300 normal to the bc plane, with a harmonic mean of 31.4. Their density-of-states mass, with all bands and valleys, is 15.9 mₑ. At the edge's own wavevector, the next band of its spin lies 0.22 eV higher. Among the states within 0.1 eV of the edge, that vertical distance falls to about 0.11 eV.", "The valence band comes within 0.02 eV of its top at the zone-boundary point k = (1, 0, −0.5) too.", "Holes, whose edge lies at the zone-boundary point k = (0.5, 0.5, 0): 1600 mₑ along a, 2900 along b and over 100000 normal to the ab plane, with a harmonic mean of 3000. Their band comes within 0.02 eV of that edge at the zone-boundary point k = (1, 0, −0.5), where the gap counts as direct. Their density-of-states mass, with all bands and valleys, is 28.4 mₑ. At the edge's own wavevector, the next band of its spin lies 2.82 eV lower. Among the states within 0.1 eV of the edge, that vertical distance falls to about 2.79 eV.", "The gap of these bands, 1.14 eV, is well under HSE06's, 3.29, so their edges may be other states than the real ones, or have other shapes.", "The remaining notes are on the crystal's structure and ground state.", "The crystal's relaxation moved far from the starting structure.", "The ground state's moments on protactinium are the spins alone, without the orbital moments that spin–orbit coupling brings. The real moments on protactinium, and their order, may be quite different, or they may vanish.", "The magnetic order is undecided, since the lowest states are too close to rank with confidence.", "The gap depends on the order: in r²SCAN+rVV10 and on the same k-points, another state, with a net moment of 1.0 μB per formula unit, has a gap that is 0.14 eV narrower."], "on_the_method": {"known_error": "We have no test on magnets or on bands as narrow as its electrons' and holes', whose masses depend strongly on the functional, and whose real carriers often hop as small polarons."}}, "run_times": {"this_property": ["r²SCAN+rVV10 single point with band energies, 4 runs (14 atoms, 96 k-points, spin-polarised): from 41 s (bands at 40 k-points) to 72 s (bands at 74 k-points) on 16 vCPUs (Intel Xeon), summing to 3.7 min.", "BoltzTraP2, band interpolation and Boltzmann transport (14 atoms, 12 bands, 74 irreducible k-points): 5 s on 4 vCPUs (Intel Xeon).", "Together these used 60 vCPU-minutes."]}}